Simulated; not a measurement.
{"formula": "La9Ni5O19", "space_group": "Fmm2", "property": "effective masses", "method": {"name": "r²SCAN+U without spin–orbit coupling or phonons, as the bare bands' conductivity masses, averaged over each edge's carriers at 300 K", "program": "The DFT code and BoltzTraP2 26.3.1", "known_error": "We have no test on magnets, whose masses depend strongly on the functional and the U."}, "notes": ["A carrier's mass is the harmonic mean over directions.", "The distance to the next band is the least at one k-point, among the states within 0.1 eV of the edge.", "The moments are held in their order, which a real crystal may have lost at 300 K. Another order, even of nearly the same energy, can halve or double a heavy mass.", "Values are capped at 50 mₑ. A heavier mass is only rough, and the interpolation's noise can make it far too light.", "These masses can depend strongly on the U, and with the same U two codes differed by a quarter in one of our tests. Real carriers in such a crystal may hop as small polarons, which are left out.", "The remaining notes are on the crystal's structure and ground state.", "In our tests on oxides of divalent Mn or Ni, the gap in r²SCAN with a U was mostly too narrow, by up to 1.8 eV.", "r²SCAN+U can choose the wrong magnetic order, or give one to a crystal that really has none."], "caution": "Some of these results are doubtful; see the notes after them.", "values": {"electron_mass_mₑ": 1.2, "electron_masses_by_direction_mₑ": {"along a": 0.39, "along c": "over 50", "along b": "over 50"}, "electron_density_of_states_mass_mₑ": 3.4, "effective_density_of_conduction_states_at_300_K_per_cm3": 1.6e+20, "distance_to_the_next_conduction_band_of_its_spin_eV": 1.38, "hole_mass_mₑ": 2.0, "hole_masses_by_direction_mₑ": {"along a": 0.69, "along b": "over 50", "along c": "over 50"}, "hole_density_of_states_mass_mₑ": 3.8, "effective_density_of_valence_states_at_300_K_per_cm3": 1.8e+20, "distance_to_the_next_valence_band_of_its_spin_eV": 0.17}, "structure": {"cell": {"a": 5.441, "b": 27.926, "c": 12.404}, "sites": [["La", "4a", 0, 0, 0], ["La", "8c", 0, 0.0906, 0.4573], ["La", "8c", 0, 0.1042, 0.7362], ["La", "8c", 0, 0.1993, 0.2372], ["La", "8c", 0, 0.2018, 0.9632], ["Ni", "4a", 0, 0, 0.6105], ["Ni", "8c", 0, 0.0986, 0.1069], ["Ni", "8c", 0, 0.199, 0.5946], ["O", "4a", 0, 0, 0.4477], ["O", "8b", 0.25, 0.25, 0.1097], ["O", "8c", 0, 0.0825, 0.9209], ["O", "8c", 0, 0.1149, 0.2755], ["O", "8c", 0, 0.1908, 0.7749], ["O", "8c", 0, 0.2118, 0.4216], ["O", "16e", 0.2335, 0.0497, 0.617], ["O", "16e", 0.2488, 0.1475, 0.581]], "relaxed_in": "r²SCAN+U (U = 2.4 eV on Ni)", "starting_structure": "a calculated one from the Materials Project"}, "ground_state": {"method": "r²SCAN+U", "program": "dft", "energy_above_hull_meV_per_atom": 66, "magnetic_order": "antiferromagnetic"}, "notes_on_the_results": {"notes": ["Electrons: 0.39 mₑ along a, 2000 along c and 7000 along b, with a harmonic mean of 1.16. Their density-of-states mass, with all bands and valleys, is 3.38 mₑ. At the edge's own wavevector, the next band of its spin lies 1.48 eV higher. Among the states within 0.1 eV of the edge, that vertical distance falls to about 1.38 eV.", "Holes: 0.69 mₑ along a, 54 along b and 5600 along c, with a harmonic mean of 2.05. Their density-of-states mass, with all bands and valleys, is 3.77 mₑ. At the edge's own wavevector, the next band of its spin lies 0.25 eV lower. Among the states within 0.1 eV of the edge, that vertical distance falls to about 0.17 eV.", "The gap of these bands, 0.41 eV, is well under HSE06's, 1.40, but HSE06 can overstate the gaps of such compounds, so either may be the nearer.", "The real crystal may be a metal, without these band edges.", "The magnetic cell is twice as large as the crystal's primitive cell. That folds the bands, so the next band can be the same one, brought from another wavevector.", "The remaining notes are on the crystal's structure and ground state.", "Against the structure on which the magnetic orders were first compared, the lowest one's relaxation shifts atoms by up to 0.07 Å."]}, "run_times": {"this_property": ["r²SCAN+U single point with band energies, 9 runs (66 atoms, 120 k-points, spin-polarised): from 3.3 min (bands at 1 k-point) to 14 min (bands at 160 k-points) on 16 vCPUs (AMD EPYC), summing to 93 min.", "BoltzTraP2, band interpolation and Boltzmann transport (66 atoms, 8 bands, 351 irreducible k-points): 3 s on 4 vCPUs (AMD EPYC).", "Together these used 25 vCPU-hours."]}}